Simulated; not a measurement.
{"formula": "RbHgFe2I8", "space_group": "P1", "property": "relaxed structure and formation energy", "method": {"name": "r²SCAN+U+rVV10 (U = 2.5 eV on Fe)", "program": "our DFT code", "known_error": "On oxides and halides with a U in our tests, it missed measured formation enthalpies by 0.03 eV per atom and volumes by 2% on average. Its competing phases and elements may have used any of our builds. Put on one zero, their energies agreed within 0.13 meV per atom in nine of ten, but about one magnetic run in fifty ended in another state."}, "notes": ["A learned potential took the relaxation's first steps, and DFT finished it. No distortion of lower symmetry was looked for, except any that an order of spins or orbitals brings, so the crystal may be unstable against one.", "The values with spin–orbit coupling rest on a further run, with no atom moved and the spins started along c. All the others leave it out. In our tests on six compounds, our DFT code and VASP differed by 0.01 eV per atom on average in the coupling's effect on the formation energy.", "The hull is built from a list of measured and predicted phases of these elements, in the same method. Most of those were relaxed by a learned potential and then loosely by DFT, which in a few left the potential's cell as it was.", "The energies of the metals with a U, and of O₂, F₂ and Cl₂, each have a shift that is fitted to measured formation enthalpies.", "A label such as Fe1 counts that element's sites, in the structure's order.", "The formation energy is relative to bcc Rb, solid Hg, Fe's fitted energy and solid I₂.", "Our list of phases has no other structure of this formula, so none was compared.", "Its gap is called direct or indirect in the zone of the magnetic cell, which is twice as large as the crystal's primitive cell and folds its bands.", "In our tests on five chlorides and bromides, the gap in r²SCAN with a U was up to 1.5 eV too narrow.", "With spin–orbit coupling a gap in r²SCAN+U+rVV10 is usually too narrow, so it needn't be nearer the real one than the gap without.", "r²SCAN+U+rVV10 can choose the wrong magnetic order, or give one to a crystal that really has none.", "With a U, an order of the d orbitals can distort a crystal far more than it really does."], "caution": "Some of these results are doubtful; see the notes after them.", "structure": {"cell": {"a": 6.968, "b": 6.979, "c": 11.24, "alpha": 81.63, "beta": 82.83, "gamma": 73.76}, "sites": [["Rb", "1a", 0, 0, 0], ["Hg", "1a", 0.0398, 0.9745, 0.4734], ["Fe", "1a", 0.2947, 0.4245, 0.245], ["Fe", "1a", 0.5387, 0.7152, 0.7394], ["I", "1a", 0.0797, 0.3635, 0.4558], ["I", "1a", 0.1357, 0.4513, 0.0441], ["I", "1a", 0.1635, 0.7449, 0.708], ["I", "1a", 0.285, 0.8109, 0.2773], ["I", "1a", 0.5488, 0.8691, 0.9292], ["I", "1a", 0.638, 0.9214, 0.5396], ["I", "1a", 0.6705, 0.2306, 0.2394], ["I", "1a", 0.7311, 0.3513, 0.7564]], "relaxed_in": "r²SCAN+U+rVV10 (U = 2.5 eV on Fe)", "before_relaxation": {"source": "a calculated one from the Alexandria database", "space_group": "C2/m", "cell": {"a": 12.121, "b": 8.568, "c": 10.832, "beta": 97.99}, "sites": [["Rb", "2a", 0, 0, 0], ["Hg", "2c", 0, 0, 0.5], ["Fe", "4i", 0.3861, 0, 0.723], ["I", "4i", 0.2494, 0, 0.5192], ["I", "4i", 0.3014, 0, 0.925], ["I", "8j", 0.0137, 0.2592, 0.7181]]}}, "values": {"formation_energy_eV_per_atom": -0.508, "energy_above_hull_meV_per_atom": 88, "band_gap_eV": 0.95, "gap_is_direct": false, "least_direct_gap_eV": 0.99, "density_g_per_cm3": 4.54, "volume_Å3_per_atom": 43.09, "magnetic_order": "antiferromagnetic", "kind_of_order_is_decided_in_this_method": true, "net_moment_μB_per_formula_unit": 0.0, "formation_energy_with_spin_orbit_eV_per_atom": -0.498, "band_gap_with_spin_orbit_eV": 0.83, "dimensions_of_bonding": 3, "is_polar": true, "nearest_neighbours_Å": {"Fe–I": 2.51, "Hg–I": 2.78, "Rb–I": 3.57}, "neighbours": {"Rb": "8 I at 3.57 to 3.86 Å", "Hg": "4 I at 2.78 to 2.97 Å [HgI₄, with angles of 89 to 122°]", "Fe1": "4 I at 2.59 to 2.75 Å [FeI₄, with angles of 94 to 119°]", "Fe2": "4 I at 2.51 to 2.63 Å [FeI₄ tetrahedron, angles 100 to 114°]", "I1 and I6": "1 Fe at 2.61 to 2.69 Å and 1 Hg at 2.78 to 2.92 Å (Fe–I–Hg 107 to 124°)", "I2 and I5": "1 Fe at 2.54 to 2.60 Å and 2 Rb at 3.65 to 3.71 Å", "I3 and I4": "1 Fe at 2.63 to 2.75 Å, 1 Hg at 2.79 to 2.97 Å (Fe–I–Hg 113 to 117°) and 1 Rb at 3.78 to 3.86 Å", "I7 and I8": "1 Fe at 2.51 to 2.59 Å and 1 Rb at 3.57 to 3.71 Å"}, "lowest_mixture_of_other_formulas": [{"formula": "FeI2", "space_group": "C2/m", "share_of_atoms": 0.5, "formation_energy_eV_per_atom": -0.431, "structure_is_from": "the Materials Project"}, {"formula": "RbHgI3", "space_group": "P2_1/c", "share_of_atoms": 0.208, "formation_energy_eV_per_atom": -0.901, "structure_is_from": "Alexandria"}, {"formula": "RbI3", "space_group": "Pnma", "share_of_atoms": 0.167, "formation_energy_eV_per_atom": -0.905, "structure_is_from": "the Materials Project"}, {"formula": "HgI2", "space_group": "Cmc2_1", "share_of_atoms": 0.125, "formation_energy_eV_per_atom": -0.332, "structure_is_from": "the Materials Project"}], "energy_above_that_mixture_meV_per_atom": 88}, "notes_on_the_results": {"notes": ["The crystal's relaxation began in space group C2/m with 12 atoms in the primitive cell, and didn't keep that symmetry.", "Through its 4 I, Hg shares corners with 4 Fe. Through its 4 I, each Fe shares corners with 2 Hg. That count leaves out Rb.", "Occupations of the d shells' natural orbitals, out of 1 for each spin, with U = 2.5 eV on Fe: Fe2, majority 1.00 × 5 and minority 0.40, 0.31, 0.25, 0.12, 0.09; Fe1, majority 1.00 × 4, 0.99 and minority 0.97, 0.13, 0.12, 0.07, 0.05.", "The electrons with a U may settle in several states, and this is the lowest that a search found in this cell. The orbitals with a U have less symmetry than the starting structure, and the atoms were free to follow.", "Its band edges weren't searched for again with spin–orbit coupling, so its gap with that may be too wide."]}, "run_times": {"relaxation_and_ground_state": ["The learned potential PET-OMat, first guess at the structure, which DFT may not use (12 atoms): 9 s on 4 vCPUs (AMD EPYC).", "Our DFT code, r²SCAN+U+rVV10 single point, 12 runs (12 atoms): from 32 s (16 k-points, light settings) to 91 s (24 k-points, spin-polarised) on 4 vCPUs (Intel Xeon), summing to 13 min.", "Our DFT code, r²SCAN+U+rVV10 single point, 58 runs (spin-polarised): from 16 s (12 atoms, 24 k-points, light settings) to 4.0 min (24 atoms, 48 k-points) on 16 vCPUs, summing to 45 min.", "Our DFT code, r²SCAN+U+rVV10 search for the lowest filling of the orbitals, 4 runs (12 atoms, 9 k-points, spin-polarised, light settings): 5.1 to 16 min each on 4 vCPUs (Intel Xeon), summing to 34 min.", "Our DFT code, r²SCAN+U+rVV10 search for the lowest filling of the orbitals, 2 runs (24 atoms, 4 k-points, spin-polarised, light settings): 95 s to 7.7 min each on 16 vCPUs (Intel Xeon).", "Our DFT code, r²SCAN+U+rVV10 relaxation, 16 runs (spin-polarised): from 22 s (12 atoms, 24 k-points, 2 steps) to 10 min (24 atoms, 48 k-points, 6 steps) on 16 vCPUs, summing to 65 min.", "Our DFT code, r²SCAN+U+rVV10 relaxation, 8 runs (spin-polarised): from 2.2 min (12 atoms, 40 k-points, 8 steps) to 12 min (24 atoms, 48 k-points, 6 steps) on 16 vCPUs (Intel Xeon), summing to 39 min.", "Our DFT code, r²SCAN+U+rVV10 single point, 2 runs (12 atoms): 80 s (24 k-points, light settings) and 2.9 min (18 k-points, spin-polarised) on 4 vCPUs (Intel Xeon).", "Our DFT code, r²SCAN+U+rVV10 single point, 34 runs (spin-polarised): from 14 s (24 atoms, 8 k-points, light settings) to 1.9 min (12 atoms, 32 k-points, light settings) on 16 vCPUs (Intel Xeon), summing to 27 min.", "Our DFT code, r²SCAN+U+rVV10 single point with band energies, 3 runs (24 atoms, spin-polarised): from 2.2 min (16 k-points, bands at 16 k-points) to 8.0 min (48 k-points, bands at 70 k-points) on 16 vCPUs (Intel Xeon), summing to 16 min.", "Our DFT code, r²SCAN+U+rVV10+SOC single point with band energies (24 atoms, 16 k-points, bands at 16 k-points): 19 min on 32 vCPUs (Intel Xeon).", "Together these used 67 vCPU-hours."]}}